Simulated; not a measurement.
{"formula": "Cs2LaCeS4", "space_group": "P2/m", "property": "refractive index and optical absorption", "method": {"name": "r²SCAN+rVV10 by independent particles, moved to HSE06's gap, without excitons, local fields, phonons or spin–orbit coupling", "program": "dft", "known_error": "We have no test on magnets, and in our tests on 54 other crystals with direct gaps over 1.2 eV, it missed the refractive index measured below the gap by 3% on average."}, "notes": ["Spin–orbit coupling, which is left out, splits a partly filled f shell, and may change the gap and this spectrum markedly.", "The onsets share the error of HSE06's gap. We have no test on such magnets, and in our tests on 44 magnetic insulators of 3d metals HSE06 missed the measured gap by 0.7 eV on average.", "Coordinates of k are in the reciprocal axes of the conventional cell.", "The remaining notes are on the crystal's structure and ground state.", "r²SCAN leaves the 4f electron of trivalent Ce at the Fermi level, which can make an insulator a metal. A partly filled 4f shell has several states in r²SCAN, and a calculation can end in one that is up to 0.1 eV per atom above the lowest.", "Beside the open 4f shell of trivalent Ce, Eu or Yb, the gap in r²SCAN+rVV10 usually opens at the 4f levels, and was 4 to 8 times too narrow in our tests on five oxides.", "r²SCAN+rVV10 can choose the wrong magnetic order, or give one to a crystal that really has none."], "caution": "Some of these results are doubtful; see the notes after them.", "values": {"refractive_index_at_long_wavelengths": 2.0, "electronic_permittivity": 3.98, "refractive_index_at_589_nm": 2.05, "refractive_index_at_589_nm_by_polarisation": {"perpendicular to the ab plane": 2.0, "along b": 2.07, "along a": 2.07}, "birefringence_at_long_wavelengths": 0.065, "birefringence_at_589_nm": 0.075, "abbe_number": 26, "onset_of_direct_absorption_at_1_per_μm_eV": 3.14, "onset_above_band_gap_eV": 0.25, "onset_of_direct_absorption_at_10_per_μm_eV": 5.24, "direct_absorption_at_589_nm_per_μm": 0, "efficiency_of_an_ideal_solar_cell_0.5_μm_thick_by_direct_absorption_percent": 3.0}, "structure": {"cell": {"a": 7.42, "b": 4.285, "c": 8.398, "beta": 107.15}, "sites": [["Cs", "1a", 0, 0, 0], ["Cs", "1e", 0.5, 0.5, 0], ["La", "1f", 0, 0.5, 0.5], ["Ce", "1g", 0.5, 0, 0.5], ["S", "2m", 0.232, 0, 0.6889], ["S", "2n", 0.273, 0.5, 0.312]], "relaxed_in": "r²SCAN+rVV10", "starting_structure": "a calculated one from the Alexandria database"}, "ground_state": {"method": "r²SCAN+rVV10", "program": "dft", "energy_above_hull_meV_per_atom": 3, "magnetic_order": "ferromagnetic", "kind_of_order_is_decided_in_this_method": false}, "notes_on_the_results": {"notes": ["Every transition is moved up by 2.18 eV, which makes the least direct gap 2.89 eV, as in HSE06. That is also its band gap.", "The transition across r²SCAN+rVV10's least direct gap, at the zone-boundary point k = (0.5, 0.5, −0.5), is weak: its Kane energy 2|p|²/m is 0.03 eV, as a mean over polarisations. That is summed over the 2 transitions within about 0.03 eV of the lowest. The first transition at that point whose mean Kane energy is 1 eV or more lies 2.24 eV higher.", "Some polarisation reaches 1 per μm at 3.08 eV, but from 4.22 to 4.71 eV none does, and only at 5.11 eV do they all. The first polarisation lies perpendicular to the bc plane and the last along b, 90° apart. In between, the strongest absorption falls back to 0.25 per μm, at 4.84 eV.", "Up to 10 eV, the mean ε₂, smoothed by 0.1 eV, has peaks of 0.16 at 3.2 eV, 4.8 at 6.8 eV and 8.5 at 9.3 eV.", "Sunlight (AM1.5G) offers 2.5 mA/cm² above the band gap of 2.89 eV, of which a film 500 nm thick on a mirror, with no reflection at its front, absorbs 1.3. With only the radiative loss of a perfect absorber with that gap, a film's efficiency would be 3.0%. That is as uncertain as the absorption near the edge.", "The shift exceeds the gap that it corrects, so the strength of the absorption near the edge is uncertain. Where that absorption is strong, the index is uncertain too, even at long wavelengths. In a magnet one shift for all transitions is crude, and those within an ion's own shell, which colour many such crystals, are missing. r²SCAN+rVV10 misplaces the f levels of La and Ce, so the transitions from or to them are unreliable.", "A weaker band lies below the main absorption, and the onset at 1 per μm may be either's.", "The remaining notes are on the crystal's structure and ground state.", "The magnetic order is undecided, since the lowest states are too close to rank with confidence.", "The gap depends on the order: in r²SCAN+rVV10 and on the same k-points, another state, with opposed spins and no net moment, has a gap that is 0.06 eV wider."]}, "run_times": {"this_property": ["HSE06 single point with band energies (8 atoms, 45 k-points, bands at 8 k-points, spin-polarised): 8.0 min on 16 vCPUs (Intel Xeon).", "r²SCAN+rVV10 single point with independent-particle optics, 2 runs (8 atoms, 160 k-points, spin-polarised): 96 s (1 k-point for the optics, 38 empty bands) and 5.7 min (69 empty bands, k·p interpolation between the k-points) on 16 vCPUs (Intel Xeon).", "Together these used 4.1 vCPU-hours."]}}